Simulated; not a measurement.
{"formula": "SiS2", "space_group": "Ibam", "property": "relaxed structure and ground state", "method": {"name": "r²SCAN", "program": "dft", "in_general": "The crystal is relaxed with density functional theory in a plane-wave PAW code, using r²SCAN, a meta-GGA functional, with spin. DFT starts from a learned potential's guess (PET-MAD or PET-OMat) where that lies near the starting structure, and from the starting structure too where the guess goes far. A few collinear magnetic orders are tried wherever a moment survives, and the relaxation keeps the starting symmetry unless such an order lowers it. All this is at 0 K, for perfectly ordered crystals, without zero-point energy, spin–orbit coupling, a Hubbard U or long-range dispersion forces."}, "values": {"volume_Å3_per_atom": 26.55, "density_g_per_cm3": 1.92, "formation_energy_eV_per_atom": -0.759, "cohesive_energy_eV_per_atom": 4.28, "band_gap_eV": 3.3, "least_direct_gap_eV": 3.61, "magnetic_order": "none"}, "structure": {"cell": {"a": 5.802, "b": 9.904, "c": 5.545}, "sites": [["Si", "4a", 0, 0, 0.25], ["S", "8j", 0.1997, 0.1147, 0]], "relaxed_in": "r²SCAN", "starting_structure": "a measured one from the Crystallography Open Database", "before_relaxation": {"space_group": "Ibam", "cell": {"a": 5.6, "b": 9.55, "c": 5.53}, "sites": [["Si", "4a", 0, 0, 0.25], ["S", "8j", 0.208, 0.119, 0]]}}, "measured": ["Measured at an unlisted temperature: a = 5.600 Å, b = 9.550 Å and c = 5.530 Å (Zintl and Loosen, Zeitschrift für Physikalische Chemie, 1935; COD 1010272). Cells that old were often given in kX units, and so may be 0.2% too short. The relaxed volume is 7.7% larger. In the measured cell, the relaxed fractional coordinates put every atom within 0.07 Å of its measured place."], "notes_on_the_results": {"notes": ["Relaxed SiS₂: space group Ibam, 6 atoms in the primitive cell, 26.55 Å³ per atom, 1.92 g/cm³", "Neighbours: Si has 4 S at 2.13 Å [SiS₄ tetrahedron, angles 99 to 116°]. S has 2 Si at 2.13 Å (81° apart). The shortest Si–Si distance is 2.77 Å.", "The strongest bonds, judged by their lengths, form chains, and the shortest contact between those is S–S at 3.90 Å.", "Formation energy: −0.759 eV per atom, from Si (space group Fd-3m) and orthorhombic S₈ (space group Fddd).", "Cohesive energy: 4.28 eV per atom, from free atoms. The elements' own are Si 4.67, S 2.95. The calculated values leave out spin–orbit coupling, which lowers the cohesive energy of this crystal by 0.02 eV per atom, to 4.26. That estimate has only the changes in the elements' own cohesive energies.", "Magnetism: no moments survive from a start with parallel spins.", "Band gap (r²SCAN): 3.30 eV, indirect, from a point near k = (0.56, 0, 0) to a point near k = (0, 1, 0.22). The least direct gap is 3.61 eV, at the zone-boundary point k = (0, 1, 0). Here k is in the reciprocal axes of the conventional cell."]}, "run_times": {"this_calculation": ["r²SCAN single point (6 atoms, 72 k-points, spin-polarised): 4 s on 4 vCPUs (AMD EPYC).", "r²SCAN relaxation, 2 runs (6 atoms): 5 s (245 k-points, 2 steps) and 6 s (72 k-points, 7 steps) on 4 vCPUs (AMD EPYC).", "r²SCAN single point with band energies, 2 runs (6 atoms, 72 k-points): 4 s (bands at 18 k-points) and 5 s (bands at 78 k-points) on 4 vCPUs (AMD EPYC).", "Together these used 96 vCPU-seconds."]}}